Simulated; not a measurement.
{"formula": "RbCeZn2Cl8", "space_group": "R-3", "property": "band gap", "method": {"name": "HSE06, without phonons or spin–orbit coupling", "program": "dft", "known_error": "We have no test on such magnets, and in our tests on 44 magnetic insulators of 3d metals HSE06 missed the measured gap by 0.7 eV on average."}, "notes": ["Coordinates of k are in the reciprocal axes of the conventional cell.", "The remaining notes are on the crystal's structure and ground state.", "r²SCAN+U can choose the wrong magnetic order, or give one to a crystal that really has none."], "caution": "The crystal's structure or ground state is in some doubt; see the notes after the results.", "structure": {"cell": {"a": 6.477, "c": 28.265}, "sites": [["Rb", "3a", 0, 0, 0], ["Ce", "3b", 0, 0, 0.5], ["Zn", "6c", 0, 0, 0.2548], ["Cl", "6c", 0, 0, 0.332], ["Cl", "18f", 0.0045, 0.3507, 0.5576]], "relaxed_in": "r²SCAN+U (U = 1 eV on Ce)", "starting_structure": "a calculated one from the Alexandria database"}, "values": {"band_gap_eV": 4.86, "gap_type": "direct", "valence_top_at": "zone-boundary point k = (0.5, 0, 0.5)", "conduction_bottom_at": "zone-boundary point k = (0.5, 0, 0.5)", "least_direct_gap_eV": 4.86, "sizes_of_the_largest_moments_within_atomic_spheres_μB": {"Ce": 0.98}}, "ground_state": {"method": "r²SCAN+U", "program": "dft", "energy_above_hull_meV_per_atom": 43, "band_gap_eV": 2.15, "magnetic_order": "ferromagnetic", "kind_of_order_is_decided_in_this_method": false}, "notes_on_the_results": {"notes": ["Both edges belong to the majority spin.", "The valence bands are as high at the zone-boundary point k = (0, 0, 1.5), to within 0.01 eV.", "The remaining notes are on the crystal's structure and ground state.", "The magnetic order is undecided, since the lowest states are too close to rank with confidence."]}, "run_times": {"this_property": ["HSE06 single point with band energies (12 atoms, 25 k-points, bands at 3 k-points, spin-polarised): 1.9 min on 16 vCPUs (AMD EPYC)."]}}